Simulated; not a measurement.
{"formula": "Nb2MnIn", "space_group": "P4/mmm", "property": "magnetic ground state among collinear orders", "method": {"name": "r²SCAN", "program": "dft", "known_error": "On metals of V to Ni other than oxides and halides in our tests, it told rightly whether a magnet has a net moment or is an antiferromagnet in 82 of 96, made strong magnets' net moments 14% too large on average, and gave moments to 13 of 22 that have no magnetic order. Its competing phases and elements may have used any of our builds. Put on one zero, their energies agreed within 0.13 meV per atom in nine of ten, but about one magnetic run in fifty ended in another state."}, "notes": ["The moments are spins alone, and a site's is that within a sphere whose radius is about 0.4 of its atom's shortest bond.", "Plain r²SCAN's moments in the antiferromagnetic metals that we tested were about right where the measured ones are large, but 1 to 2 μB too high where those are about 2 μB or less. Plain r²SCAN also gives moments, small or large, to many metals that have no magnetic order."], "caution": "Some of these results are doubtful; see the notes after them.", "values": {"magnetic_order": "antiferromagnetic", "kind_of_order_is_decided_in_this_method": true, "net_moment_μB_per_formula_unit": 0.0, "site_moments_μB": {"Nb": [0.03, -0.03], "Mn": [3.73, -3.73]}, "list_of_orders": [{"order": "the ground state's order (spins opposed in none of the Mn–Mn pairs at 2.91 Å and all at 8.48 Å)", "energy_meV_per_magnetic_atom": -1.5}, {"order": "parallel spins", "energy_meV_per_magnetic_atom": 0}, {"order": "spins opposed in all of the Mn–Mn pairs at 2.91 Å and none at 8.48 Å", "energy_meV_per_magnetic_atom": 79}, {"order": "spins opposed in half of the Mn–Mn pairs at 2.91 Å and all at 8.48 Å", "energy_meV_per_magnetic_atom": 87}]}, "structure": {"cell": {"a": 2.914, "c": 8.486}, "sites": [["Nb", "2g", 0, 0, 0.2314], ["Mn", "1c", 0.5, 0.5, 0], ["In", "1d", 0.5, 0.5, 0.5]], "relaxed_in": "r²SCAN", "starting_structure": "a calculated one from the Alexandria database"}, "ground_state": {"method": "r²SCAN", "program": "dft", "energy_above_hull_meV_per_atom": 109}, "notes_on_the_results": {"notes": ["By their coarse meshes of k-points, the list's energies can be several meV off.", "Spins are parallel out to 8.24 Å, and opposed in all of the Mn–Mn pairs at 8.49 Å and in none at 8.74 Å. The spins form alternating (001) layers, 8.5 Å apart.", "This is the lowest state found from 20 collinear starts. The list's distances and energies, per Mn, are from rougher runs with fewer k-points, on one structure close to the final one. With the two compared states relaxed and with the full k-points, this state lies 12.1 meV per Mn below parallel spins."]}}